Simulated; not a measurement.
{"formula": "GdCd3", "space_group": "P6_3/mmc", "property": "optical response and colour of a metal", "method": {"name": "r²SCAN", "program": "dft", "known_error": "In our tests on 21 metals, its reflectance near 633 nm missed the measured one by 4 percentage points in the median, but by 19 to 28 in copper, TiN and AuAl₂, and in an earlier test by 38 in VN."}, "notes": ["The spectrum is that of independent particles, without local fields or spin–orbit coupling. The free electrons' damping isn't calculated, but taken as 0.1 eV. The transitions between bands are smeared by 0.1 eV, and their lifetimes, which would smooth peaks and dips, are left out.", "A reflectance is a flat surface's at normal incidence, and the colour is that of its mirror reflection in daylight. They and ε are means over polarisations. The film is free-standing and has that mean ε, and the sunlight is AM1.5G. The sphere is far smaller than the wavelength, and a value for a range is a mean over photon energy.", "These are the figures of the magnetic order that is given, and can change much with that order. The plasma energy and colour can be far off if the moments are false. r²SCAN misplaces the f levels of Gd, so the transitions from or to them are unreliable.", "The lowest plasmon is taken as the first energy at which ε₁ rises through zero with an ε₂ under 2, or under 5 if that zero is sharp. The strongest peak of energy loss can lie far higher. Over 8 eV ε₁ often grazes zero, so the plasmon can be many eV wide, and another zero could have counted. Its energy hasn't been tested against measurement.", "The remaining notes are on the crystal's structure and ground state.", "r²SCAN can choose the wrong magnetic order in a metal."], "structure": {"cell": {"a": 6.649, "c": 4.943}, "sites": [["Gd", "2c", "1/3", "2/3", 0.25], ["Cd", "6h", 0.8405, 0.681, 0.25]], "relaxed_in": "r²SCAN", "starting_structure": "a calculated one from the Materials Project"}, "values": {"unscreened_plasma_energy_of_free_electrons_eV": 3.97, "polarisation_of_plasmon_and_onset": "none, as they are those of the mean ε", "lowest_plasmon_eV": 10.54, "interband_onset_eV": null, "reflectance_percent": {"450 nm": 52, "550 nm": 60, "633 nm": 59, "650 nm": 59}, "permittivity_at_633_nm": {"ε1": -5.3, "ε2": 15}, "interband_ε2": {"0.5 eV": 95, "0.75 eV": 69, "1 eV": 41, "1.25 eV": 30, "1.5 eV": 21, "2 eV": 15, "3 eV": 9.8, "5 eV": 6.3}, "plasmonic_quality_−ε1/ε2_at_633_nm": 0.34, "colour_CIELAB": {"L*": 81, "a*": -2, "b*": 6, "C*": 7}, "sunlight_absorbed_by_an_opaque_piece_percent": 35, "daylight_through_a_10_nm_film_percent": 29, "width_of_hyperbolic_range_eV": 0.0, "absorption_of_a_small_sphere_in_water_um2_per_um3": {"400 to 700 nm": 22, "700 to 1350 nm": 4.9}, "mean_interband_ε2_from_800_to_2500_nm": 47}, "ground_state": {"method": "r²SCAN", "program": "dft", "energy_above_hull_meV_per_atom": 0, "magnetic_order": "antiferromagnetic"}, "notes_on_the_results": {"notes": ["The free electrons' plasma energy is 3.97 eV (3.9 across c and 4.0 along c). With the transitions between bands, the lowest plasmon lies at 10.54 eV, where the mean ε₁ rises through zero and ε₂, with the free electrons' part, is 0.90.", "The mean ε₂ of the transitions between bands is already over 1 at 0.3 eV, the lowest energy that is looked at, so no onset is given. A clear window, in which it stays under 1 just above the plasmon, is looked for only where the plasmon lies under 5 eV.", "At 633 nm, by axis, ε is −9.2 + 14i across c and 2.6 + 17i along c. Depending on the polarisation, it reflects 64% across c and 49% along c, a contrast of 15 points.", "The absorption of a small sphere of it in water has no strong, clear peak between 0.5 and 5 eV, but rises to 79 μm² per μm³ by 5 eV. The sphere's plasmon needs ε₁ near −3.5 and a small ε₂.", "From 1.82 eV to 2.43 eV, ε₁ is negative for one polarisation and positive for another. But to count as hyperbolic it has to be larger in size than ε₂ in both, and no such range is 0.05 eV wide. Within that stretch it comes nearest at 2.04 eV, where ε is −9.3 + 14i across c and 3.7 + 19i along c."]}, "run_times": {"this_property": ["r²SCAN single point with independent-particle optics (8 atoms, 640 k-points, 78 empty bands, spin-polarised): 71 min on 4 vCPUs (AMD EPYC)."]}}